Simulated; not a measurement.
{"formula": "Li3Pd4Ge", "space_group": "I4/mmm", "property": "orbital make-up of the electronic states", "method": {"name": "r²SCAN, with Löwdin's projections of the states", "program": "our DFT code", "known_error": "In our tests on 61 crystals, our DFT code and VASP agreed within 0.05 eV on a centre and 1 point on a share nine times in ten, but another choice of orbitals often changes a share by 10 to 60% of itself, and typically moves a centre by 0.1 eV, or by 0.3 for an early metal's d and 0.7 for a metal's p."}, "notes": ["Our DFT code projects the states on free atoms' orbitals, made orthogonal by Löwdin's method, and our own script averages over energy, so counts and shares are approximate.", "A shell's centre is the mean energy of the middle 80% of its filled states, over all its element's atoms, and its marks are the means around their 10% and 90% points. Its count includes its share of the bonds, so a formally empty shell has one too.", "Energies are from the Fermi level, and states are counted down to −12 eV, or −17 for Ge 4s and Ge 4p. A shell may have gaps between its marks, so its centre is a mean and needn't be a level. Weight in a distant band can pull a mark far out, and the centre too.", "Densities of states are of both spins, and are converged to about 5%, except beside narrow peaks and in dips. Those at the Fermi level are averaged over about 0.1 eV, so beside a steep edge they take in its tail.", "The rest of the states lies in shells that aren't named, such as most elements' outer s, or in no orbital, as between the atoms. Most metals' empty p shells aren't projected on, so their neighbours' counts and shares take in part of that weight."], "structure": {"cell": {"a": 4.231, "c": 11.767}, "sites": [["Li", "2a", 0, 0, 0], ["Li", "4e", 0, 0, 0.2475], ["Pd", "8g", 0, 0.5, 0.1246], ["Ge", "2b", 0, 0, 0.5]], "relaxed_in": "r²SCAN", "starting_structure": "a calculated one from the Alexandria database"}, "values": {"filled_shells": {"Pd 4d": {"electrons_per_atom": 9.5, "centre_eV": -3.21, "lower_mark_eV": -4.7, "upper_mark_eV": -1.9}, "Ge 4s": {"electrons_per_atom": 1.4, "centre_eV": -9.44, "lower_mark_eV": -10.6, "upper_mark_eV": -2.2}, "Ge 4p": {"electrons_per_atom": 2.9, "centre_eV": -4.24, "lower_mark_eV": -5.8, "upper_mark_eV": -0.8}}, "states_at_the_fermi_level_per_eV_per_atom": 0.28, "mean_states_per_eV_per_atom_in_ranges_from_the_fermi_level": {"−1.5 to 0 eV": 0.27, "−0.3 to 0 eV": 0.21, "0 to 0.3 eV": 0.31, "0 to 1.5 eV": 0.31}, "shares_at_the_fermi_level_percent": {"Pd 4d": 38, "Ge 4p": 24, "Ge 4s": 2, "the rest": 36}, "states_at_the_fermi_level_per_eV_per_atom_of_its_element": {"Pd 4d": 0.22, "Ge 4s": 0.056, "Ge 4p": 0.54}}, "ground_state": {"method": "r²SCAN", "program": "our DFT code", "energy_above_hull_meV_per_atom": 0, "magnetic_order": "none"}, "notes_on_the_results": {"notes": ["Within 1.5 eV of the Fermi level the density of states, per eV and atom and averaged over about 0.1 eV, is highest (0.51) at the lower end of that range. Within 1.5 eV of the Fermi level it is lowest (0.16) at −0.80 eV."]}, "run_times": {"this_property": ["Our DFT code, r²SCAN single point with density of states (8 atoms, 9×9×9 k-mesh, 17×17×17 k-mesh for the density of states): 19 s on 16 vCPUs (Intel Xeon)."]}}